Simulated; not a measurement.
{"formula": "Ca2MgSn", "space_group": "P4/mmm", "property": "relaxed structure and formation energy", "method": {"name": "r²SCAN", "program": "dft", "known_error": "On alloys and other crystals with few anions or none in our tests, it missed measured formation enthalpies by 0.05 eV per atom and volumes by 1.5% on average. Its competing phases and elements may have used any of our builds. Put on one zero, their energies agreed within 0.13 meV per atom in nine of ten, but about one magnetic run in fifty ended in another state."}, "notes": ["A learned potential took the relaxation's first steps, and DFT finished it. No distortion of lower symmetry was looked for, except any that an order of spins or orbitals brings, so the crystal may be unstable against one.", "The values with spin–orbit coupling rest on a further run, with no atom moved. All the others leave it out.", "The hull is built from a list of measured and predicted phases of these elements, in the same method. Most of those were relaxed by a learned potential and then loosely by DFT, which in a few left the potential's cell as it was.", "The states at the Fermi level are averaged over about 0.1 eV.", "The formation energy is relative to fcc Ca, hcp Mg and grey Sn.", "Our list of phases has no other structure of this formula, so none was compared.", "r²SCAN puts grey tin, the reference for Sn, about 0.1 eV per atom too far below white tin, the metal (against the real difference in Mehl et al., arXiv:2010.07168). So a metal's formation energy can be about 0.1 eV too high for each Sn atom, as our fit to measured intermetallics also finds, with a wide scatter. That changes its energy above the hull only where elemental Sn is a competing phase."], "values": {"formation_energy_eV_per_atom": -0.47, "energy_above_hull_meV_per_atom": 109, "cohesive_energy_eV_per_atom": 2.75, "band_gap_eV": 0.0, "states_at_fermi_level_per_eV_per_atom": 0.3, "unenhanced_sommerfeld_coefficient_mJ_per_K2_per_mol_of_atoms": 0.7, "density_g_per_cm3": 3.27, "volume_Å3_per_atom": 28.36, "magnetic_order": "none", "formation_energy_with_spin_orbit_eV_per_atom": -0.471, "band_gap_with_spin_orbit_eV": 0.0, "states_at_fermi_level_with_spin_orbit_per_eV_per_atom": 0.3, "dimensions_of_bonding": 3, "is_polar": false, "nearest_neighbours_Å": {"Ca–Mg": 3.35, "Ca–Sn": 3.35}, "neighbours": {"Ca": "4 Mg at 3.35 Å, 4 Sn at 3.35 Å and 4 Ca at 3.63 Å [cuboctahedron]", "Mg": "8 Ca at 3.35 Å and 4 Sn at 3.63 Å [cuboctahedron]", "Sn": "8 Ca at 3.35 Å and 4 Mg at 3.63 Å [cuboctahedron]"}, "lowest_mixture_of_other_formulas": [{"formula": "Ca2Sn", "space_group": "Pnma", "share_of_atoms": 0.5, "formation_energy_eV_per_atom": -0.766, "structure_is_from": "the Materials Project"}, {"formula": "CaMg2", "space_group": "P6_3/mmc", "share_of_atoms": 0.25, "formation_energy_eV_per_atom": -0.131, "structure_is_from": "the Materials Project"}, {"formula": "CaMgSn", "space_group": "Pnma", "share_of_atoms": 0.25, "formation_energy_eV_per_atom": -0.65, "structure_is_from": "the Materials Project"}], "energy_above_that_mixture_meV_per_atom": 109}, "structure": {"cell": {"a": 5.131, "c": 4.309}, "sites": [["Ca", "2e", 0, 0.5, 0.5], ["Mg", "1a", 0, 0, 0], ["Sn", "1c", 0.5, 0.5, 0]], "relaxed_in": "r²SCAN", "before_relaxation": {"source": "a calculated one from the Alexandria database", "space_group": "P4/mmm", "cell": {"a": 5.148, "c": 4.311}, "sites": [["Ca", "2e", 0, 0.5, 0.5], ["Mg", "1a", 0, 0, 0], ["Sn", "1c", 0.5, 0.5, 0]]}}, "notes_on_the_results": {"notes": ["No moments survive from a start with parallel spins.", "Its electrons could fill whole bands, but these overlap the next by at least 1.60 eV."]}, "run_times": {"relaxation_and_ground_state": ["The learned potential PET-MAD, first guess at the structure, which DFT may not use (4 atoms): 13 s on 4 vCPUs (Intel Xeon).", "r²SCAN single point, 3 runs (4 atoms): from 6 s (5×5×5 k-mesh, spin-polarised) to 10 s (288 k-points, spin-polarised, light settings) on 4 vCPUs (AMD EPYC), summing to 23 s.", "r²SCAN relaxation (4 atoms, 320 k-points, 6 steps): 13 s on 4 vCPUs (AMD EPYC).", "r²SCAN relaxation (4 atoms, 1,936 k-points, 7 steps): 14 s on 16 vCPUs (AMD EPYC).", "r²SCAN single point with band energies (4 atoms, 384 k-points, bands at 198 k-points): 11 s on 4 vCPUs (AMD EPYC).", "r²SCAN single point with density of states (4 atoms, 1,573 k-points): 17 s on 4 vCPUs (AMD EPYC).", "r²SCAN+SOC single point with density of states (4 atoms, 1,573 k-points): 16 s on 16 vCPUs (AMD EPYC).", "Together these used 13 vCPU-minutes."]}}